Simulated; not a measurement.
{"formula": "Mg2TeSe", "space_group": "R3m", "property": "quasiparticle band gap", "method": {"name": "G₀W₀ from r²SCAN, without phonons or spin–orbit coupling, but for the values that name the coupling", "program": "dft", "known_error": "In our tests on 16 semiconductors with heavy atoms, none an oxide, G₀W₀ from r²SCAN missed the measured band gap by 0.2 eV on average without spin–orbit coupling, and by 0.13 with it."}, "notes": ["For the gap with spin–orbit coupling, each band edge is moved as the coupling moves it in r²SCAN.", "Excitons absorb light below this gap: by some tens of meV in a covalent semiconductor, by up to several tenths of an eV in an oxide, and by 1 to 4 eV where molecular ions or separate groups, such as NO₂⁻ or VO₄³⁻, hold them.", "The DFT code gives the quasiparticle levels, and our own scripts extrapolate them in plane waves and k-points and interpolate them onto a denser mesh of k-points.", "Coordinates of k are in the reciprocal axes of the conventional cell."], "caution": "Some of these results are doubtful; see the notes after them.", "values": {"band_gap_eV": 3.54, "gap_type": "direct, or nearly so", "valence_top_at": "Γ", "conduction_bottom_at": "Γ", "least_direct_gap_eV": 3.54, "numerical_error_eV": 0.06, "quasiparticle_weight_at_valence_top": 0.79, "quasiparticle_weight_at_conduction_bottom": 0.82, "gap_between_the_same_states_in_r²SCAN_eV": 2.41, "gap_between_the_same_states_with_bare_exchange_eV": 7.9, "band_gap_with_spin_orbit_eV": 3.28, "gap_type_with_spin_orbit": "direct", "least_direct_gap_with_spin_orbit_eV": 3.28}, "structure": {"cell": {"a": 4.368, "c": 21.47}, "sites": [["Mg", "3a", 0, 0, 0], ["Mg", "3a", 0, 0, 0.4874], ["Te", "3a", 0, 0, 0.617], ["Se", "3a", 0, 0, 0.1196]], "relaxed_in": "r²SCAN+rVV10", "starting_structure": "a calculated one from the Materials Project"}, "ground_state": {"method": "r²SCAN+rVV10", "program": "dft", "energy_above_hull_meV_per_atom": 38, "band_gap_eV": 2.35, "band_gap_with_spin_orbit_eV": 2.09, "magnetic_order": "none"}, "notes_on_the_results": {"notes": ["G₀W₀ starts from r²SCAN without rVV10, whose gap on this structure is 2.41 eV.", "Other k-points, in another valley or along a flat band, lie so near an edge in energy that whether the gap is direct is too close to tell. Taken at face value, the valence band is 0.04 eV lower at a point near k = (0, 0, 0.9) than at Γ.", "On 64 k-points, with the screening and the empty bands cut off at 100 eV, G₀W₀'s gap is an unconverged 3.38 eV. Extrapolating the mesh, from 32 and 64 points, changes that by +0.03 eV. Extrapolating the basis, by runs with harder PAW files and cutoffs of up to 400 eV on a coarser mesh, and by a remainder that is fitted to higher cutoffs in small cells, changes it by +0.13 eV. The numerical error is about ±0.06 eV, mostly from the basis.", "The remaining notes are on the crystal's structure and ground state.", "Another structure of this formula, one from Alexandria in space group I-42d, lies 16 meV per atom below the crystal."]}, "run_times": {"this_property": ["G₀W₀@r²SCAN quasiparticle energies with their ground state, 5 runs (4 atoms): from 7 s (4 k-points, 295 bands, 100 eV screening cutoff) to 23 s (4 k-points, 1,152 bands, 260 eV screening cutoff) on 4 vCPUs (AMD EPYC), summing to 80 s.", "G₀W₀@r²SCAN quasiparticle energies with their ground state (4 atoms, 4 k-points, 2,174 bands, 400 eV screening cutoff): 15 s on 16 vCPUs (AMD EPYC).", "r²SCAN+rVV10 single point with band energies (4 atoms, 108 k-points, bands at 10 k-points): 7 s on 4 vCPUs (Intel Xeon Platinum 8488C).", "r²SCAN single point, 2 runs (4 atoms): 5 s (108 k-points) and 8 s (392 k-points) on 4 vCPUs (AMD EPYC).", "r²SCAN single point with band energies, 2 runs (4 atoms, 108 k-points): 5 s (bands at 3 k-points) and 8 s (bands at 68 k-points) on 4 vCPUs (AMD EPYC).", "r²SCAN+SOC single point with band energies (4 atoms, 108 k-points, with a search for the band edges over many further k-points): 11 s on 16 vCPUs (AMD EPYC).", "Together these used 14 vCPU-minutes."]}}